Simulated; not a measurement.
{"formula": "YCr2C2", "space_group": "Fddd", "property": "altermagnetism and spin splitting", "method": {"name": "r²SCAN", "program": "dft", "known_error": "Its classing of a given order agreed with a second analysis for all 137 antiferromagnets in our tests, so it is as sure as the calculated order and structure."}, "notes": ["The remaining notes are on the crystal's structure and ground state.", "r²SCAN puts the magnetic metals Cr, Fe and Co too low in energy beside many of their compounds, so one that has been made can seem unstable, most of all where that element is among its competing phases.", "r²SCAN can give a metal moments that are too large, or that the real one lacks, and can choose the wrong order."], "structure": {"origin_choice": 2, "cell": {"a": 6.462, "b": 8.605, "c": 8.746}, "sites": [["Y", "8a", 0.125, 0.125, 0.125], ["Cr", "16g", 0.125, 0.125, 0.4919], ["C", "16f", 0.125, 0.4194, 0.125]], "relaxed_in": "r²SCAN", "starting_structure": "a guess, made by putting other elements into a structure that a learned potential had relaxed, and scaling its cell"}, "values": {"is_altermagnet": false, "largest_spin_moment_within_a_sphere_μB": 1.24, "best_other_order_less_best_altermagnet_meV_per_magnetic_atom": -80}, "ground_state": {"method": "r²SCAN", "program": "dft", "energy_above_hull_meV_per_atom": 48, "magnetic_order": "antiferromagnetic"}, "notes_on_the_results": {"notes": ["In the calculated order, spins are opposed in all of the Cr–Cr pairs at 2.33 Å and in all at 2.69 Å. The real crystal's pattern can be another.", "It isn't an altermagnet, since an inversion takes one spin's atoms to the other's, which makes the two spins' bands the same at every k-point. Of the orders that were searched, the best altermagnet lies 80 meV per Cr higher. That compares the best order of each sort on the structure and k-points of the search's rougher runs, and so leaves out what each gains by relaxing."]}}